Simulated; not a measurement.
{"formula": "Y4N2Te2S", "space_group": "C2/m", "property": "elastic stiffness", "method": {"name": "r²SCAN, from the stresses under strains of about 1% with the atoms relaxed, at 0 K", "program": "dft", "known_error": "In our tests of r²SCAN on semiconductors and insulators without moments, the bulk modulus was typically 6% from the measured one (167 crystals), and the shear modulus 4%, mostly too high (57)."}, "notes": ["The constants are the independent ones, in Voigt's notation, with x along a and y in the plane of a and b.", "The values leave out spin–orbit coupling."], "caution": "Some of these results are doubtful; see the notes after them.", "structure": {"cell": {"a": 15.262, "b": 3.979, "c": 7.216, "beta": 106.86}, "sites": [["Y", "4i", 0.2095, 0, 0.1488], ["Y", "4i", 0.454, 0, 0.2244], ["N", "4i", 0.3257, 0, 0.0124], ["Te", "4i", 0.1324, 0, 0.5354], ["S", "2a", 0, 0, 0]], "relaxed_in": "r²SCAN", "starting_structure": "a calculated one from the Alexandria database"}, "values": {"bulk_modulus_GPa": null, "shear_modulus_GPa": null, "young_modulus_GPa": null, "poisson_ratio": null, "elastically_stable": null, "elastic_constants_GPa": {"C11": 92.6, "C12": 37.9, "C13": 26.3, "C22": 142, "C23": 33.2, "C33": 120, "C44": 3.0, "C55": 22.0, "C66": 51.8, "C15": -12.2, "C25": -14.9, "C35": -5.5, "C46": -13.4}, "density_g_per_cm3": 5.31}, "ground_state": {"method": "r²SCAN", "program": "dft", "energy_above_hull_meV_per_atom": 37, "magnetic_order": "none"}, "notes_on_the_results": {"notes": ["No moduli are given, since a strain in the proportions ε₄ = 1, ε₆ = 0.3 costs too little to tell whether the crystal is mechanically stable.", "The remaining notes are on the crystal's structure and ground state.", "Without spin–orbit coupling, a narrow gap in r²SCAN of a compound of Sb, Te, Hg or Tl can be too wide as well as too narrow."]}, "run_times": {"this_property": ["r²SCAN relaxation in a fixed cell for the elastic constants, 9 runs (9 atoms, 288 k-points): from 10 s (1 step) to 31 s (5 steps) on 16 vCPUs (AMD EPYC), summing to 3.5 min.", "r²SCAN single point for the elastic constants (9 atoms, 288 k-points): 23 s on 4 vCPUs (AMD EPYC).", "Together these used 57 vCPU-minutes."]}}